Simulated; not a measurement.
{"formula": "Y3Nb2Al9", "space_group": "Immm", "property": "relaxed structure and formation energy", "method": {"name": "r²SCAN", "program": "dft", "known_error": "On alloys and other crystals with few anions or none in our tests, it missed measured formation enthalpies by 0.05 eV per atom and volumes by 1.5% on average. Its competing phases and elements may have used any of our builds. Put on one zero, their energies agreed within 0.13 meV per atom in nine of ten, but about one magnetic run in fifty ended in another state."}, "notes": ["A learned potential took the relaxation's first steps, and DFT finished it. No distortion of lower symmetry was looked for, except any that an order of spins or orbitals brings, so the crystal may be unstable against one.", "The hull is built from a list of measured and predicted phases of these elements, in the same method. Most of those were relaxed by a learned potential and then loosely by DFT, which in a few left the potential's cell as it was.", "In our tests the cohesive energies of 22 transition metals missed by 0.4 eV per atom on average, and a compound carries its elements' errors in proportion.", "The states at the Fermi level are averaged over about 0.1 eV.", "A label such as Y1 counts that element's sites, in the structure's order.", "The formation energy is relative to hcp Y (ferromagnetic in r²SCAN, unlike the real metal; the moments lower that metal by about 40 meV per Y atom), bcc Nb and fcc Al.", "Our list of phases has no other structure of this formula, so none was compared."], "structure": {"cell": {"a": 4.278, "b": 9.662, "c": 13.378}, "sites": [["Y", "2a", 0, 0, 0], ["Y", "4i", 0, 0, 0.2995], ["Nb", "4h", 0, 0.1853, 0.5], ["Al", "2d", 0.5, 0, 0.5], ["Al", "8l", 0, 0.2819, 0.1348], ["Al", "8l", 0, 0.3632, 0.3416]], "relaxed_in": "r²SCAN", "before_relaxation": {"source": "a calculated one from the Alexandria database", "space_group": "Immm", "cell": {"a": 4.278, "b": 9.731, "c": 13.392}, "sites": [["Y", "2a", 0, 0, 0], ["Y", "4i", 0, 0, 0.2999], ["Nb", "4h", 0, 0.1851, 0.5], ["Al", "2d", 0.5, 0, 0.5], ["Al", "8l", 0, 0.2829, 0.1354], ["Al", "8l", 0, 0.3641, 0.3423]]}}, "values": {"formation_energy_eV_per_atom": -0.417, "energy_above_hull_meV_per_atom": 111, "cohesive_energy_eV_per_atom": 4.53, "band_gap_eV": 0.0, "states_at_fermi_level_per_eV_per_atom": 0.46, "unenhanced_sommerfeld_coefficient_mJ_per_K2_per_mol_of_atoms": 1.09, "density_g_per_cm3": 4.18, "volume_Å3_per_atom": 19.75, "magnetic_order": "none", "dimensions_of_bonding": 3, "is_polar": false, "nearest_neighbours_Å": {"Al–Al": 2.58, "Nb–Al": 2.73, "Y–Al": 3.13}, "neighbours": {"Y1": "12 Al (4 at 3.27 and 8 at 3.29 Å) and 4 Nb at 3.72 Å", "Y2": "14 Al at 3.13 to 3.55 Å and 2 Nb at 3.22 Å", "Nb": "8 Al (2 at 2.73, 2 at 2.79 and 4 at 2.82 Å), 4 Y (2 at 3.22 and 2 at 3.72 Å) and 1 Nb at 3.58 Å", "Al1": "4 Al at 2.77 Å, 4 Nb at 2.79 Å and 4 Y at 3.43 Å", "Al2": "4 Al (2 at 2.58, 1 at 2.77 and 1 at 2.88 Å), 2 Nb at 2.82 Å and 4 Y (2 at 3.13, 1 at 3.27 and 1 at 3.50 Å)", "Al3": "4 Al (2 at 2.58, 1 at 2.64 and 1 at 2.88 Å), 1 Nb at 2.73 Å and 5 Y (2 at 3.14, 2 at 3.29 and 1 at 3.55 Å)"}, "lowest_mixture_of_other_formulas": [{"formula": "YAl2", "space_group": "Fd-3m", "share_of_atoms": 0.482, "formation_energy_eV_per_atom": -0.581, "structure_is_from": "the Materials Project"}, {"formula": "YNb2Al4", "space_group": "I4/mmm", "share_of_atoms": 0.375, "formation_energy_eV_per_atom": -0.478, "structure_is_from": "Alexandria"}, {"formula": "NbAl3", "space_group": "I4/mmm", "share_of_atoms": 0.143, "formation_energy_eV_per_atom": -0.481, "structure_is_from": "the Materials Project"}], "energy_above_that_mixture_meV_per_atom": 111}, "notes_on_the_results": {"notes": ["No lower state came from starting with parallel or opposed spins."]}, "run_times": {"relaxation_and_ground_state": ["The learned potential PET-MAD, first guess at the structure, which DFT may not use (14 atoms): 11 s on 4 vCPUs (Intel Xeon).", "r²SCAN single point, 4 runs (14 atoms): from 6 s (192 k-points, light settings) to 16 s (40 k-points, spin-polarised) on 4 vCPUs, summing to 41 s.", "r²SCAN single point, 9 runs: from 7 s (14 atoms, 135 k-points, spin-polarised, light settings) to 23 s (28 atoms, 96 k-points, spin-polarised, light settings) on 16 vCPUs, summing to 1.7 min.", "r²SCAN relaxation (14 atoms, 135 k-points, 6 steps): 16 s on 16 vCPUs (AMD EPYC).", "r²SCAN single point with band energies (14 atoms, 160 k-points, bands at 135 k-points): 8 s on 16 vCPUs (AMD EPYC).", "Together these used 38 vCPU-minutes."]}}